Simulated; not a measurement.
{"formula": "Ba2Ce(CO3)3F", "space_group": "P2_1/m", "property": "relaxed structure and formation energy", "method": {"name": "r²SCAN+U (U = 1 eV on Ce)", "program": "dft", "known_error": "On oxides and halides of Ce and uranium in our tests, it missed measured formation enthalpies by 0.04 eV per atom on average."}, "notes": ["A learned potential took the relaxation's first steps, and DFT finished it. No distortion of lower symmetry was looked for, except any that an order of spins or orbitals brings, so the crystal may be unstable against one.", "The hull is built from a list of measured and predicted phases of these elements, in the same method. Most of those were relaxed by a learned potential and then loosely by DFT, which in a few left the potential's cell as it was.", "The energies of the metals with a U, and of O₂, F₂ and Cl₂, each have a shift that is fitted to measured formation enthalpies.", "In our tests on fluorides of Cr and Co, the method favoured the metal's higher valence by about 0.2 eV per metal atom, which bears on the energy above the hull.", "A label such as Ba1 counts that element's sites, in the structure's order.", "Our list of phases has no other structure of this formula, so none was compared.", "The electrons with a U may settle in several states, and this is the lowest that a search found in this cell. The moment on Ce is the spin alone, without the orbital moment, which opposes the spin and is usually larger.", "In our tests on UO₂, CeO₂ and CeF₃, the gap in r²SCAN+U was about 1 to 3 eV too narrow (against the measured gaps in Chen and Kaltsoyannis, J. Phys. Chem. C 126, 11426, 2022; Lukens et al., Chemical Science, 2023; and Itoh et al., Journal of Luminescence, 2009).", "r²SCAN+U can choose the wrong magnetic order, or give one to a crystal that really has none."], "caution": "Some of these results are doubtful; see the notes after them.", "structure": {"cell": {"a": 6.635, "b": 5.103, "c": 13.108, "beta": 102.78}, "sites": [["Ba", "2e", 0.2152, 0.25, 0.4254], ["Ba", "2e", 0.2747, 0.25, 0.0841], ["Ce", "2e", 0.2267, 0.25, 0.7391], ["C", "2e", 0.6679, 0.25, 0.3709], ["C", "2e", 0.7463, 0.25, 0.0729], ["C", "2e", 0.7861, 0.25, 0.7735], ["O", "2e", 0.6103, 0.25, 0.7984], ["O", "2e", 0.8082, 0.25, 0.3159], ["O", "2e", 0.8658, 0.25, 0.0092], ["O", "4f", 0.1206, 0.5336, 0.237], ["O", "4f", 0.3212, 0.5315, 0.8976], ["O", "4f", 0.4017, 0.5302, 0.6049], ["F", "2e", 0.983, 0.25, 0.5718]], "relaxed_in": "r²SCAN+U (U = 1 eV on Ce)", "before_relaxation": {"source": "a measured one from the Crystallography Open Database", "space_group": "P2_1/m", "cell": {"a": 6.638, "b": 5.097, "c": 13.132, "beta": 102.55}, "sites": [["Ba", "2e", 0.2152, 0.25, 0.4249], ["Ba", "2e", 0.274, 0.25, 0.0834], ["Ce", "2e", 0.2268, 0.25, 0.7387], ["C", "2e", 0.6684, 0.25, 0.3724], ["C", "2e", 0.7457, 0.25, 0.0722], ["C", "2e", 0.7857, 0.25, 0.7733], ["O", "2e", 0.6099, 0.25, 0.799], ["O", "2e", 0.8078, 0.25, 0.3164], ["O", "2e", 0.8662, 0.25, 0.0093], ["O", "4f", 0.1214, 0.5332, 0.2369], ["O", "4f", 0.3221, 0.5312, 0.8981], ["O", "4f", 0.4017, 0.5294, 0.6041], ["F", "2e", 0.9831, 0.25, 0.5723]]}}, "values": {"formation_energy_eV_per_atom": -2.719, "energy_above_hull_meV_per_atom": 0, "band_gap_eV": 2.02, "gap_is_direct": true, "least_direct_gap_eV": 2.02, "density_g_per_cm3": 4.71, "volume_Å3_per_atom": 13.53, "magnetic_order": "ferromagnetic", "kind_of_order_is_decided_in_this_method": false, "net_moment_μB_per_formula_unit": 1.0, "dimensions_of_bonding": 3, "is_polar": false, "nearest_neighbours_Å": {"C–O": 1.27, "Ce–F": 2.42, "Ba–O": 2.67, "Ba–F": 2.71}, "neighbours": {"Ba1": "3 F (1 at 2.71 and 2 at 2.87 Å) and 7 O at 2.76 to 2.89 Å", "Ba2": "11 O at 2.67 to 2.99 Å", "Ce": "1 F at 2.42 Å and 9 O at 2.49 to 2.72 Å", "C1, C2 and C3": "3 O at 1.27 to 1.30 Å", "O1, O4, O5 and O6": "1 C at 1.28 to 1.29 Å, 1 Ce at 2.49 to 2.72 Å and 2 Ba at 2.80 to 2.99 Å", "O2": "1 C at 1.30 Å, 2 Ce at 2.65 Å and 1 Ba at 2.76 Å", "O3": "1 C at 1.27 Å and 3 Ba (1 at 2.67 and 2 at 2.89 Å)", "F": "1 Ce at 2.42 Å and 3 Ba (1 at 2.71 and 2 at 2.87 Å)"}, "shortest_distances_of_other_pairs_Å": {"Ba–C": 3.16}, "lowest_mixture_of_other_formulas": [{"formula": "BaCe(CO3)2F", "space_group": "P-3c1", "share_of_atoms": 0.688, "formation_energy_eV_per_atom": -2.797, "structure_is_from": "the Materials Project"}, {"formula": "BaCO3", "space_group": "Pnma", "share_of_atoms": 0.312, "formation_energy_eV_per_atom": -2.539, "structure_is_from": "the Materials Project"}], "energy_above_that_mixture_meV_per_atom": -2}, "measured": ["Measured at an unlisted temperature: a = 6.638 Å, b = 5.097 Å, c = 13.132 Å and β = 102.55° (Mercier and Leblanc, European Journal of Solid State Inorganic Chemistry 30, 207, 1993; COD 1000477). The relaxed volume is 0.2% smaller. In the measured cell, the relaxed fractional coordinates put every atom within 0.02 Å of its measured place.", "Measured: density 4.7 g/cm³ (kukharenkoite-(Ce)).", "Measured: volume 13.60 Å³/atom (diffraction).", "Measured: volume 13.55 Å³/atom (diffraction)."], "notes_on_the_results": {"notes": ["The lowest orders that were compared lie within 1 meV per magnetic atom of each other, so in this method the crystal would order only below about 10 K, if at all, unless other pairs of spins couple more strongly.", "Through its 7 O and 3 F, Ba1 shares faces with 3 Ce, edges with 5 Ba and 1 C, and corners with 2 Ba, 2 Ce and 5 C. Through its 11 O, Ba2 shares edges with 7 Ba, 3 Ce and 5 C, and corners with 2 Ce and 1 C. Through its 9 O and 1 F, Ce shares faces with 3 Ba, edges with 3 Ba and 3 C, and corners with 4 Ba, 2 Ce and 3 C. Through its 3 O, C1 shares edges with 1 Ba and 2 Ce, and corners with 3 Ba. Through its 3 O, C2 shares edges with 3 Ba, and corners with 1 Ba and 2 Ce. Through its 3 O, C3 shares edges with 2 Ba and 1 Ce, and corners with 2 Ba and 1 Ce.", "The formation energy is relative to bcc Ba, Ce's fitted energy, graphite, O₂'s fitted energy and F₂'s fitted energy.", "The relaxed crystal is itself among the listed phases, one from the Materials Project, and the Materials Project or the COD lists a sample in its space group.", "The magnetic order is undecided, since the lowest states are too close to rank with confidence.", "Occupations of the f shells' natural orbitals, out of 1 for each spin, with U = 1 eV on Ce: Ce, majority 1.00, 0.02 × 3, 0.01 × 3 and minority 0.02 × 2, 0.01 × 4, 0.00.", "The band gap is direct, at the zone-boundary point k = (0.5, 0, 0). Both edges of the gap belong to the majority spin. The valence bands are as high at the zone-boundary point k = (0.5, 0, −0.5), to within 0.01 eV. Here k is in the reciprocal axes of the conventional cell."]}, "run_times": {"relaxation_and_ground_state": ["The learned potential PET-MAD, first guess at the structure, which DFT may not use (32 atoms): 22 s on 4 vCPUs (Intel Xeon).", "r²SCAN+U single point, 17 runs (spin-polarised): from 22 s (32 atoms, 32 k-points, light settings) to 3.0 min (32 atoms, 24 k-points) on 16 vCPUs, summing to 16 min.", "r²SCAN+U single point, 3 runs (32 atoms, light settings): from 28 s to 47 s (both of those: 12 k-points, spin-polarised) on 4 vCPUs (AMD EPYC), summing to 1.8 min.", "r²SCAN+U search for the lowest filling of the orbitals, 2 runs (32 atoms, 9 k-points, spin-polarised, light settings): 50 s to 6.7 min each on 4 vCPUs (AMD EPYC).", "r²SCAN+U relaxation (32 atoms, 24 k-points, spin-polarised, 9 steps): 3.0 min on 16 vCPUs (AMD EPYC).", "r²SCAN+U single point with band energies, 2 runs (32 atoms, 100 k-points, spin-polarised): 2.4 min (bands at 68 k-points) and 2.5 min (bands at 60 k-points) on 16 vCPUs (AMD EPYC).", "Together these used 7.1 vCPU-hours."]}}